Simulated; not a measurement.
{"formula": "Lu2S3", "space_group": "R-3c", "property": "effective masses", "method": {"name": "r²SCAN without spin–orbit coupling or phonons, as the bare bands' conductivity masses, averaged over each edge's carriers at 300 K", "program": "The DFT code and BoltzTraP2 26.3.1", "known_error": "In our tests against HSE06 with spin–orbit coupling, r²SCAN's mean masses were 8% off for the electrons of 12 semiconductors and 13% off for the holes of nine, which were mostly too light."}, "notes": ["A carrier's mass is the harmonic mean over directions.", "The distance to the next band is the least at one k-point, among the states within 0.1 eV of the edge.", "Coordinates of k are in the reciprocal axes of the conventional cell.", "The remaining notes are on the crystal's structure and ground state.", "A real form can lie above another if it is made at high pressure or temperature. DFT can also misrank two forms, as r²SCAN puts rutile above anatase, and hcp Co above bcc.", "The gap in r²SCAN is typically 20 to 30% too narrow, by our tests."], "caution": "Some of these results are doubtful; see the notes after them.", "values": {"electron_mass_mₑ": 0.99, "electron_masses_by_direction_mₑ": {"in the ab plane": 0.78, "along c": 2.1}, "electron_density_of_states_mass_mₑ": 6.2, "effective_density_of_conduction_states_at_300_K_per_cm3": 3.9e+20, "conduction_bottom_at": "near k = (0.28, 0.33, 0.11)", "distance_to_the_next_conduction_band_eV": 0.0, "hole_mass_mₑ": 1.0, "hole_masses_by_direction_mₑ": {"in the ab plane": 1.0, "along c": 1.1}, "hole_density_of_states_mass_mₑ": 1.2, "effective_density_of_valence_states_at_300_K_per_cm3": 3.2e+19, "valence_top_at": "Γ", "distance_to_the_next_valence_band_eV": 0.0}, "structure": {"cell": {"a": 6.715, "c": 18.195}, "sites": [["Lu", "12c", 0, 0, 0.1512], ["S", "18e", 0.3045, 0, 0.25]], "relaxed_in": "r²SCAN", "starting_structure": "a calculated one from the Materials Project"}, "ground_state": {"method": "r²SCAN", "program": "dft", "energy_above_hull_meV_per_atom": 16, "magnetic_order": "none"}, "notes_on_the_results": {"notes": ["HSE06 puts the conduction bottom at zone-boundary point k = (0, 0.5, 1), so the electrons' masses may differ from these.", "The remaining notes are on the crystal's structure and ground state.", "The crystal lies 16 meV per atom above another structure of this formula, one built by analogy with a form of Sc₂S₃, in space group Fddd."]}, "run_times": {"this_property": ["r²SCAN single point with band energies (10 atoms, 50 k-points, bands at 32 k-points): 7 s on 16 vCPUs (Intel Xeon).", "r²SCAN single point with band energies, 6 runs (10 atoms, 50 k-points): from 7 s (bands at 1 k-point) to 49 s (bands at 320 k-points) on 4 vCPUs, summing to 2.8 min.", "BoltzTraP2, band interpolation and Boltzmann transport (10 atoms, 5 bands, 704 irreducible k-points): 19 s on 4 vCPUs (Intel Xeon).", "Together these used 14 vCPU-minutes."]}}